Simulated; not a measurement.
{"formula": "PdO2", "space_group": "P-3m1", "property": "refractive index and optical absorption", "method": {"name": "r²SCAN+rVV10 by independent particles, moved to HSE06's gap, without excitons, local fields, phonons or spin–orbit coupling", "program": "dft", "known_error": "In our tests on 54 crystals with direct gaps over 1.2 eV, it missed the refractive index measured below the gap by 3% on average, while Abbe numbers were about a quarter too high, and absorption near the edge was often only half the measured."}, "notes": ["Local fields would lower the index and the absorption most for light polarised perpendicular to its layers. In our tests on four layered semiconductors, that index less the one within the layers was 0.2 to 0.6 too high, so a large birefringence may be half the real one, and a small one many times too small or of the wrong sign.", "The onsets share the error of HSE06's gap. We have no test on such crystals, and in our tests on nine compounds of Pd, Pt or Ir without moments, none an oxide, fluoride or chloride, HSE06 missed the measured gap by 0.3 eV on average, either way.", "Coordinates of k are in the reciprocal axes of the conventional cell.", "The remaining notes are on the crystal's structure and ground state.", "In our tests on compounds of Rh, Ir, Pd, Pt or Au with oxygen or a halogen, the gap in r²SCAN+rVV10 was typically 30 to 50% narrower than HSE06's, which may itself be too wide."], "caution": "Some of these results are doubtful; see the notes after them.", "values": {"refractive_index_at_long_wavelengths": 3.0, "electronic_permittivity": 9.01, "refractive_index_at_589_nm": 3.32, "refractive_index_at_589_nm_by_polarisation": {"across c": 3.57, "along c": 2.78}, "birefringence_at_long_wavelengths": 0.691, "birefringence_at_589_nm": 0.79, "abbe_number": null, "onset_of_direct_absorption_at_1_per_μm_eV": 2.88, "onset_above_band_gap_eV": 0.42, "onset_of_direct_absorption_at_10_per_μm_eV": 3.02, "direct_absorption_at_589_nm_per_μm": 0, "efficiency_of_an_ideal_solar_cell_0.5_μm_thick_by_direct_absorption_percent": 5.0}, "structure": {"cell": {"a": 3.05, "c": 4.14}, "sites": [["Pd", "1a", 0, 0, 0], ["O", "2d", "1/3", "2/3", 0.2338]], "relaxed_in": "r²SCAN+rVV10", "starting_structure": "a calculated one from the Alexandria database"}, "ground_state": {"method": "r²SCAN+rVV10", "program": "dft", "energy_above_hull_meV_per_atom": 32, "magnetic_order": "none"}, "notes_on_the_results": {"notes": ["Every transition is moved up by 1.21 eV, which makes the least direct gap 2.88 eV, as in HSE06. The band gap in HSE06 is 2.46 eV, and without phonons nothing is absorbed between the two.", "The transition across r²SCAN+rVV10's least direct gap, at a point near k = (0, 0.28, 0.3), is weak: its Kane energy 2|p|²/m is 0.41 eV, as a mean over polarisations (0.04 across c and 1.2 along c). The first transition at that point whose mean Kane energy is 1 eV or more lies 0.85 eV higher.", "The polarisations' onsets lie close together: their spread, from where one reaches 1 per μm to where all do, is 0.04 eV.", "Up to 10 eV, the mean ε₂, smoothed by 0.1 eV, has peaks of 17 at 4.1 eV, 16 at 5.4 eV, 6.0 at 7.3 eV and 1.9 at 9.3 eV.", "The mean index rises by 0.3350 from 656 to 486 nm, for an Abbe number of 6.9, which doesn't count, since with phonons the crystal would absorb some of that light across its indirect gap.", "Sunlight (AM1.5G) offers 6.7 mA/cm² above the band gap of 2.46 eV, of which a film 500 nm thick on a mirror, with no reflection at its front, absorbs 2.5 by direct transitions. With only the radiative loss of a perfect absorber with that gap, a film's efficiency would be 5.0%. With so indirect a gap a real film also absorbs with a phonon's help, as silicon does, and could be far more efficient.", "The remaining notes are on the crystal's structure and ground state.", "The crystal lies 32 meV per atom above another structure of this formula, one built by analogy with a form of PtO₂, in space group Pnnm."]}, "run_times": {"this_property": ["HSE06 single point with band energies (3 atoms, 525 k-points, bands at 5 k-points): 9 s on 16 vCPUs (AMD EPYC).", "r²SCAN+rVV10 single point with independent-particle optics (3 atoms, 486 k-points, 29 bands, k·p interpolation between the k-points): 15 s on 4 vCPUs (AMD EPYC).", "r²SCAN+rVV10 single point with independent-particle optics (3 atoms, 486 k-points, 1 k-point for the optics, 10 empty bands): 5 s on 4 vCPUs (AMD EPYC).", "Together these used 3.7 vCPU-minutes."]}}